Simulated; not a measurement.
{"property": "core-level binding energies and their shifts (XPS)", "surface": "hydroxylated wurtzite ZnO(0001), with 5.6 bridging OH per nm²", "species": "What this step leaves on the surface.", "step": "Later ligand exchange, on hydroxylated wurtzite ZnO(0001), with 5.6 bridging OH per nm²: first InMe₃ binds at O–H and loses Me as CH₄; and in this step the grafted group loses Me as CH₄ to another O–H", "equation": "O–H* + O–InMe₂* → (O)₂InMe* + CH₄", "notation": "A star marks what is bound to the surface. The atoms before a grafted atom count the surface's hydrogens that its ligands have taken, and it may be bonded to more. Me is methyl.", "molecules": ["InMe₃, trimethylindium (TMIn)", "CH₄, methane"], "structure_from": "r²SCAN+rVV10 in our DFT code relaxed it, after a search with a learned potential. In that functional the step's energy is +0.38 eV, where a negative one is downhill. That doesn't show that the step occurs, and the product may have lower forms.", "series": ["Core levels after a step on several surfaces: first InMe₃ binds at X–H and loses Me as CH₄; and in this step the grafted group loses Me as CH₄ to another X–H, changing the surface", "Core levels after a step on hydroxylated wurtzite ZnO(0001), with 5.6 bridging OH per nm²: first MMe₃ binds at O–H and loses Me as CH₄; and in this step the grafted group loses Me as CH₄ to another O–H, changing the central atom M", "Core levels after a step on hydroxylated wurtzite ZnO(0001), with 5.6 bridging OH per nm²: InMe₃ loses one Me after another, the first as it arrives from the gas, changing the number of ligands already lost"], "slab": "The slab was cut from the bulk crystal, with 4 bilayers, of which the lowest 2 are held. It has one OH for every two top Zn, at places that were sought with the learned potential PET-MAD and ranked in r²SCAN+rVV10. Its back has H on half of the O, which fills its bands. Here its cell has 54 O, 48 Zn, 13 H, In and C in all, on 1.08 nm², which makes 0.92 of the added species per nm². The slab is undoped, so the field of the crystal's spontaneous polarisation isn't screened by carriers.", "definition": "A binding energy is the energy that takes one electron out of that atom's core shell, with the other electrons relaxed and the nuclei held, as in the main line of an X-ray photoelectron spectrum (XPS). It counts from the clean face's vacuum level, with the substrate's own lines held where they are on the clean face, as spectra are aligned in practice. A measured spectrum counts from the sample's Fermi level, and so lies several eV lower, so it's the distances between the lines here, the substrate's included, that compare with one. A shift is this line less the other, so that a positive one is a higher binding energy. Its initial-state part is the change in the depth of the shell's Kohn–Sham level without a hole, and its final-state part is the rest, which is negative where the hole is better screened. Satellites, multiplets and vibrations are left out.", "method": "Plane-wave PAW DFT in VASP 6.6.1, in r²SCAN, HSE06 and PBEsol, all on that one structure, with a cutoff of 450 eV, real-space projectors, Gaussian smearing of 0.05 eV, the Γ point, and the Coulomb kernel cut off across the vacuum. The PAW files are O, Zn, H, In_d and C. Each energy is the difference of two self-consistent total energies, with and without the hole (ΔSCF). The hole is spherical and has no spin, and the rest of the core is frozen. The runs have no spin. The electron leaves the slab. Our own classical correction turns the thin slab, with a hole in every cell, into a thick solid with one hole. It treats the hole as a charge in a layered dielectric (after Komsa and Pasquarello, Phys. Rev. Lett. 110, 095505, 2013), whose permittivity is the slab's own answer to a field in r²SCAN. With a hole the bands' fillings are held, with few or no empty bands, so VASP's warnings of too few bands and of their order are expected. The energy is minimised until a step gains under 3 meV, or for at most 16 steps (twice, if those still gain over 30), in PBEsol from the ground state's orbitals, and then in each other functional from the last one's. That aims at the state which grows out of the ground state, though where the hole pulls an empty level down, electrons can drift into it. Charges are Bader's, from critic2, and count the hole's own. They're only a rough guide to a shift, since a hole makes its atom's basin swell, and the border between two atoms of one element moves easily. So a species' gain of Bader electrons overstates what the hole draws from the slab, most of all where its atom is bonded to the surface. A bond here is a distance within about 0.4 Å of the sum of two covalent radii.", "scale": "The calculation gives only differences, so each functional is made to match one measured line of each element, which no shift depends on: In 3d5/2 at 443.9 eV from the Fermi level in indium (as given by the X-Ray Data Booklet), with HSE06 made to match r²SCAN on InMe3 gas instead; C 1s at 290.84 eV in CH4 gas (as given by Wang and Chong, 2025); O 1s at 539.9 eV in H2O gas (as given by Ozaki et al., 2016); Zn 2p3/2 at 1021.8 eV from the Fermi level in zinc (as given by the X-Ray Data Booklet), with HSE06 made to match r²SCAN on ZnMe2 gas instead. ", "known_errors": "Our lab check was on OH, water and small molecules on oxides, half of them on TiO₂. r²SCAN missed 14 measured shifts between two lines of one element in one sample by 0.30 eV on average, or 11% of their mean size (HSE06 by 0.31 eV and PBEsol by 0.29 eV), and by 1.1 at most, and had the right sign in 14 of the 14 of 0.2 eV or more. It missed 4 distances between lines of unlike elements by 0.34 eV on average, or 0.16% (HSE06 by 0.26 eV and PBEsol by 0.53 eV), and by 0.5 at most. That met our own marks. It had no case like this one, with such a species on this sort of substrate, so these values' errors may be larger. The scale of In and Zn is set in a metallic crystal, and carries over to other materials less well. On such scales r²SCAN's binding energies of gases were off from measurements by -0.1 to +0.1 eV for Sn, -1.2 to -0.3 eV for Ti, -1.1 to -0.3 eV for Cr, +0.3 to +0.4 eV for Fe and +0.2 to +0.9 eV for Co (at most 0.3%), and no other element was tested. A distance between such a line and another element's has that error too, and shifts between like compounds should be surer. On the molecules by which we chose the PAW files, r²SCAN's shifts differed on average from those of all-electron PySCF, whose whole core relaxes, by 0.04 eV for In (2%; 3 molecules; 0.08 eV in the final-state part alone), 0.05 eV for C (1%; 10 molecules; 0.03 eV in the final-state part alone), 0.03 eV for O (2%; 8 molecules; 0.05 eV in the final-state part alone) and 0.14 eV for Zn (6%; 3 molecules; 0.29 eV in the final-state part alone). In tests on a few insulators and semiconductors, a line moved by 0.03 eV on average and 0.16 at most with the holes twice as far apart, at the same coverage (21 holes, in PBEsol); by 0.03 eV on average and 0.10 at most with a thicker slab (9 holes, in PBEsol); by 0.01 eV on average and 0.08 at most with a finer k-mesh (15 holes, in PBEsol); by 0.03 eV on average and 0.13 at most with a cutoff of 600 eV and exact projectors (9 holes, in r²SCAN). Between our thin slabs of one compound, the distance of the substrate's own lines from each other varies by up to about 0.4 eV (0.7 in SrTiO₃). No shift of a surface species from a free molecule was checked against measurements, and such a one also has the error of the face's vacuum level. The lines are for this coverage, and include the field of the species in the other cells. In three PBEsol tests outside metals, a quarter of the coverage moved a line by 0.14 to 0.37 eV, or 14 to 27% of the species' change to the vacuum level. A line also depends on its structure: bonds 0.02 Å shorter moved one molecule's Hf 4f by 0.22 eV.", "not_calculated": "The lines of 1 further sort of atom in or beside the species.", "substrate": {"about": "Its own lines are of a hole on one atom near the clean slab's middle, which is only 5 Å under its outermost atoms, moved by their initial-state shifts to the mean of that element's atoms there.", "doubt": "This polar slab has a field of its own, which tilted the inner levels by about 0.14 eV a bilayer in a PBEsol test of one ending. That lowers the top's lines against the substrate's own by roughly 0.2 eV, which isn't taken out, and can be most of a shift.", "binding_energy_eV": {"Zn 2p3/2": {"r²SCAN": 1024.07, "HSE06": 1024.06, "PBEsol": 1024.09}, "O 1s": {"r²SCAN": 533.28, "HSE06": 533.11, "PBEsol": 533.52}}, "standard_deviation_of_those_atoms'_levels_in_r²SCAN_eV": {"Zn": 0.13, "O": 0.07}, "electronic_permittivity_in_the_slab's_middle_in_r²SCAN": 4.7, "change_of_the_vacuum_level_from_the_clean_face's_in_r²SCAN_eV": 0.69}, "lines": [{"line": "In 3d5/2", "atom": "In1", "which_is": "In in CH3In, bonded to C, and to 3 O of the surface", "atoms_like_it_with_itself": 1, "bond_lengths_ang": {"C": [2.15], "surface O": [2.07, 2.08, 2.18]}, "height_over_the_clean_face's_outermost_heavy_atom_ang": 1.3, "binding_energy_eV": {"r²SCAN": 447.65, "HSE06": 447.68, "PBEsol": 447.64}, "shifts": [{"from": "free InMe3's In bonded to 3 C", "eV": {"r²SCAN": -2.85, "HSE06": -2.82, "PBEsol": -2.86}, "initial-state_part_in_r²SCAN_eV": -1.52, "final-state_part_in_r²SCAN_eV": -1.33}], "in_r²SCAN": {"bader_charge_without_and_with_the_hole_e": [1.59, 1.97], "species'_gain_of_bader_electrons_with_the_hole": 0.41, "correction_for_the_hole's_images_already_included_eV": 3.22}}, {"line": "C 1s", "atom": "C2", "which_is": "C in CH3In, bonded to 3 H and In", "atoms_like_it_with_itself": 1, "bond_lengths_ang": {"H": [1.09, 1.09, 1.09], "In": [2.15]}, "height_over_the_clean_face's_outermost_heavy_atom_ang": 3.4, "binding_energy_eV": {"r²SCAN": 287.68, "HSE06": 287.78, "PBEsol": 287.76}, "shifts": [{"from": "free InMe3's C bonded to 3 H and In", "eV": {"r²SCAN": -1.67, "HSE06": -1.61, "PBEsol": -1.71}, "initial-state_part_in_r²SCAN_eV": -0.52, "final-state_part_in_r²SCAN_eV": -1.15}], "in_r²SCAN": {"bader_charge_without_and_with_the_hole_e": [-0.35, -1.2], "species'_gain_of_bader_electrons_with_the_hole": 0.32, "correction_for_the_hole's_images_already_included_eV": 3.57}}, {"line": "O 1s", "atom": "O3", "which_is": "surface O bonded to H and Zn, and to In of the species", "atoms_like_it_with_itself": 1, "bond_lengths_ang": {"H": [0.96], "Zn": [2.2], "species In": [2.18]}, "height_over_the_clean_face's_outermost_heavy_atom_ang": 0.4, "binding_energy_eV": {"r²SCAN": 534.58, "HSE06": 534.53, "PBEsol": 534.61}, "shifts": [{"from": "the substrate's own line", "eV": {"r²SCAN": 1.31, "HSE06": 1.42, "PBEsol": 1.09}, "initial-state_part_in_r²SCAN_eV": 0.42, "final-state_part_in_r²SCAN_eV": 0.89}], "in_r²SCAN": {"bader_charge_without_and_with_the_hole_e": [-1.3, -0.83], "correction_for_the_hole's_images_already_included_eV": 3.09}}, {"line": "Zn 2p3/2", "atom": "Zn4", "which_is": "surface Zn bonded to 4 O", "atoms_like_it_with_itself": 2, "bond_lengths_ang": {"O": [1.98, 1.98, 2.03, 2.09]}, "height_over_the_clean_face's_outermost_heavy_atom_ang": -1.2, "binding_energy_eV": {"r²SCAN": 1024.52, "HSE06": 1024.6, "PBEsol": 1024.46}, "shifts": [{"from": "the substrate's own line", "eV": {"r²SCAN": 0.45, "HSE06": 0.54, "PBEsol": 0.37}, "initial-state_part_in_r²SCAN_eV": 0.32, "final-state_part_in_r²SCAN_eV": 0.13}], "in_r²SCAN": {"bader_charge_without_and_with_the_hole_e": [1.29, 1.83], "range_of_the_like_atoms'_initial-state_shifts_from_this_one_eV": [0.0, 0.09], "correction_for_the_hole's_images_already_included_eV": 2.88}}, {"line": "O 1s", "atom": "O5", "which_is": "surface O bonded to 3 Zn, and to In of the species", "atoms_like_it_with_itself": 2, "bond_lengths_ang": {"Zn": [2.03, 2.16, 2.2], "species In": [2.08]}, "height_over_the_clean_face's_outermost_heavy_atom_ang": 0.0, "binding_energy_eV": {"r²SCAN": 532.28, "HSE06": 532.17, "PBEsol": 532.54}, "shifts": [{"from": "the substrate's own line", "eV": {"r²SCAN": -1.0, "HSE06": -0.94, "PBEsol": -0.99}, "initial-state_part_in_r²SCAN_eV": -0.86, "final-state_part_in_r²SCAN_eV": -0.14}], "in_r²SCAN": {"bader_charge_without_and_with_the_hole_e": [-1.29, -0.81], "range_of_the_like_atoms'_initial-state_shifts_from_this_one_eV": [0.0, 0.11], "correction_for_the_hole's_images_already_included_eV": 3.04}}, {"line": "Zn 2p3/2", "atom": "Zn6", "which_is": "surface Zn bonded to 5 O", "atoms_like_it_with_itself": 2, "bond_lengths_ang": {"O": [1.96, 2.01, 2.02, 2.2, 2.2]}, "height_over_the_clean_face's_outermost_heavy_atom_ang": -1.2, "binding_energy_eV": {"r²SCAN": 1023.94, "HSE06": 1023.96, "PBEsol": 1023.89}, "shifts": [{"from": "the substrate's own line", "eV": {"r²SCAN": -0.13, "HSE06": -0.1, "PBEsol": -0.19}, "initial-state_part_in_r²SCAN_eV": -0.36, "final-state_part_in_r²SCAN_eV": 0.23}], "in_r²SCAN": {"bader_charge_without_and_with_the_hole_e": [1.3, 1.88], "range_of_the_like_atoms'_initial-state_shifts_from_this_one_eV": [0.0, 0.12], "correction_for_the_hole's_images_already_included_eV": 2.91}}], "agreement_of_the_functionals": {"shifts_whose_sign_they_agree_on": 6, "shifts_whose_sign_they_disagree_on": 0, "their_mean_span": "0.13 eV, or 11% of the shifts' mean size"}, "clean_face's_top_atoms'_binding_energies_in_r²SCAN_eV": ["O bonded to H and 3 Zn, 0.0 Å deep: 534.63", "Zn bonded to 5 O, 1.1 Å deep: 1024.53", "Zn bonded to 4 O, 1.4 Å deep: 1024.38", "O bonded to 4 Zn, 1.7 Å deep: 533.29", "O bonded to 4 Zn, 2.1 Å deep: 533.06"], "structure": {"about": "In Å, with z along the outward normal. The atoms with lines are numbered, and the rest of the species and the slab's nearest atoms follow.", "cell_ang": [[11.174, 0.0, 0.0], [-5.587, 9.677, 0.0], [0.0, 0.0, 25.0]], "atoms": ["In1 0.00 0.00 0.00", "C2 0.06 -0.01 2.15", "O3 -1.97 -0.34 -0.88", "Zn4 1.58 -2.88 -2.48", "O5 0.74 -1.46 -1.27", "Zn6 -1.07 -1.50 -2.51", "H -0.96 0.01 2.54", "H 0.56 -0.91 2.50", "H 0.59 0.87 2.51", "H -2.53 -0.90 -0.33", "O -0.24 0.02 -3.44", "O 2.75 -1.44 -3.15", "O -0.22 -3.16 -3.25", "O -2.98 -1.69 -3.14", "O 0.47 1.57 -1.26", "O 2.51 -4.70 -2.89", "Zn 1.54 0.10 -2.53", "Zn -3.88 -0.02 -2.41", "Zn -1.03 1.62 -2.62", "O -2.93 1.64 -3.10", "Zn 2.64 -1.50 -5.12", "Zn -2.98 -1.57 -5.08", "O 6.19 -1.51 -1.29", "Zn -0.21 -3.11 -5.24", "O 1.69 -3.14 -5.75", "Zn 2.58 -4.74 -4.99", "Zn -1.24 -4.73 -3.05", "Zn -0.22 0.07 -5.34", "O -1.18 -1.56 -5.89", "Zn 4.64 -1.45 -2.70", "H 5.99 -1.49 -0.35", "Zn 4.48 -4.76 -2.64", "Zn -4.12 -3.20 -2.46"]}, "run_times": ["the ground state of a slab in VASP, in PBEsol and then r²SCAN and then HSE06, with its answer to a field (117 atoms): 1,452 s on 16 vCPUs (AMD EPYC).", "a core hole of a slab in VASP, in PBEsol and then r²SCAN and then HSE06, 6 runs (117 atoms): 1,162 to 1,814 s each on 16 vCPUs (AMD EPYC, Intel Xeon)."]}